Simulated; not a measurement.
{"formula": "Bi2NiGaO6", "space_group": "R3", "property": "lattice thermal conductivity", "of": {"temperature_K": 600}, "method": {"name": "the phonons' Boltzmann equation with three-phonon, four-phonon and isotope scattering but none by spins, and wave-like tunnelling between branches, on forces from r²SCAN+U", "program": "The DFT code, phono3py 4.13 and FourPhonon 1.3, with our own scripts for the force constants", "known_error": "In our test of r²SCAN near 300 K on 7 crystals with such strongly damped phonons, it was typically a factor of 1.4 from the measured value, and mostly too low. None of those was a metal or a magnet, or held hydrogen."}, "notes": ["The crystal is taken as perfectly ordered, and any mixing of its elements on one kind of site, as in a solid solution, would usually lower the conductivity, and greatly if their masses differ widely.", "The conductivity is a mean over directions, for the perfect lattice as it is at 0 K, whether or not that survives to this temperature.", "The force constants were fitted to the forces in 70 randomly displaced supercells, with Born charges found by perturbation theory with PBEsol+U, on the crystal as relaxed in that, with a U of 6.2 eV on Ni.", "The strongest bonds set the cubic forces' share, which says little of a loosely held atom.", "The carriers' medians are weighted by the heat that each mode carries, and that of the free path needn't be the product of the other two. These medians follow whichever modes still carry the heat, so more scattering can raise them.", "Branches are counted from the lowest at each wavevector.", "The phonons' mesh has 729 wavevectors, and a listed mode's share of the heat is that of all its equivalent wavevectors together. The modes nearest Γ also stand for the longer waves that the mesh misses, so their shares, and those of the lowest frequencies, depend on the mesh.", "Tunnelling between branches is in the conductivity, and is left out of the shares of the heat and of the medians.", "An element's sites are numbered in the order in which the structure lists them.", "The heat capacity and the diffusivity too are the vibrations' alone.", "Wavevectors q are in the reciprocal axes of the conventional cell.", "The vibrations are calculated without spin–orbit coupling, which can shift them with such heavy atoms.", "The remaining notes are on the crystal's structure and ground state.", "In our tests on oxides of divalent Mn or Ni, the gap in r²SCAN with a U was mostly too narrow, by up to 1.8 eV.", "r²SCAN+U can choose the wrong magnetic order, or give one to a crystal that really has none."], "caution": "Some of these results are doubtful; see the notes after them.", "structure": {"cell": {"a": 5.507, "c": 13.96}, "sites": [["Bi", "3a", 0, 0, 0], ["Bi", "3a", 0, 0, 0.4935], ["Ni", "3a", 0, 0, 0.216], ["Ga", "3a", 0, 0, 0.7169], ["O", "9b", 0.0813, 0.7203, 0.2852], ["O", "9b", 0.0963, 0.3469, 0.7818]], "relaxed_in": "r²SCAN+U (U = 2.4 eV on Ni)", "starting_structure": "a calculated one from the Alexandria database"}, "values": {"conductivity_W_per_m_K": 2.4, "conductivity_by_axis_W_per_m_K": {"a": 2.4, "b": 2.4, "c": 2.3}, "isotopically_pure_conductivity_W_per_m_K": 2.4, "conductivity_in_100_nm_grains_W_per_m_K": 1.9, "conductivity_by_axis_within_one_100_nm_grain_W_per_m_K": {"a": 2.0, "b": 2.0, "c": 1.8}, "frequency_below_which_heat_is_carried_in_100_nm_grains_cm-1": {"50%": 52, "90%": 187}, "percent_of_heat_by_the_lowest_three_branches_in_100_nm_grains": 81, "lattice_thermal_diffusivity_mm2_per_s": 0.74, "isochoric_heat_capacity_MJ_per_m3_K": 3.22, "heat_carriers": {"median_free_path_nm": 25, "median_speed_km_per_s": 2.4, "median_lifetime_ps": 8.8, "percent_of_heat_capacity_that_carries_half_the_heat": 0.36}, "frequency_below_which_heat_is_carried_cm-1": {"50%": 43, "90%": 114}, "percent_of_heat_by_frequency_cm-1": {"0 to 25": 11, "25 to 50": 44, "50 to 75": 29, "75 to 100": 5, "100 to 125": 3, "125 to 150": 0, "150 to 175": 1, "175 to 200": 1, "200 to 225": 1, "225 to 250": 1, "over 250": 4}, "percent_of_heat_by_branch": {"1": 21, "2": 32, "3": 33, "4": 1, "5": 1, "6": 2, "7 to 30": 9}, "modes_that_carry_the_most_heat": [{"branch": 3, "at": "q = (1/9, 0, 0)", "equivalent_wavevectors": 6, "frequency_cm-1": 41, "speed_km_per_s": 5.0, "lifetime_ps": 15, "percent_of_heat": 10.1}, {"branch": 3, "at": "q = (0, 0, 1/3)", "equivalent_wavevectors": 2, "frequency_cm-1": 35, "speed_km_per_s": 4.2, "lifetime_ps": 31, "percent_of_heat": 5.8}, {"branch": 2, "at": "q = (1/9, 0, 0)", "equivalent_wavevectors": 6, "frequency_cm-1": 21, "speed_km_per_s": 2.7, "lifetime_ps": 25, "percent_of_heat": 5.0}, {"branch": 3, "at": "q = (1/9, 0, 1/3)", "equivalent_wavevectors": 6, "frequency_cm-1": 53, "speed_km_per_s": 4.3, "lifetime_ps": 8.9, "percent_of_heat": 4.1}, {"branch": 2, "at": "q = (0, 1/9, 1/3)", "equivalent_wavevectors": 6, "frequency_cm-1": 30, "speed_km_per_s": 2.6, "lifetime_ps": 24, "percent_of_heat": 4.0}, {"branch": 2, "at": "q = (1/9, 0, 1/3)", "equivalent_wavevectors": 6, "frequency_cm-1": 29, "speed_km_per_s": 2.5, "lifetime_ps": 24, "percent_of_heat": 3.8}, {"branch": 1, "at": "q = (1/9, 0, 0)", "equivalent_wavevectors": 6, "frequency_cm-1": 19, "speed_km_per_s": 2.5, "lifetime_ps": 22, "percent_of_heat": 3.6}, {"branch": 1, "at": "q = (0, 1/9, 1/3)", "equivalent_wavevectors": 6, "frequency_cm-1": 29, "speed_km_per_s": 2.5, "lifetime_ps": 22, "percent_of_heat": 3.4}], "heat_capacity_weighted_anharmonic_linewidth_percent_of_frequency": 7.9, "cubic_forces_at_classical_thermal_displacements_percent_of_harmonic": 24, "four_phonon_percent_of_heat_carrying_phonons_scattering": 10, "tunnelling_percent_of_conductivity": 27}, "ground_state": {"method": "r²SCAN+U", "program": "dft", "energy_above_hull_meV_per_atom": 91, "magnetic_order": "antiferromagnetic", "kind_of_order_is_decided_in_this_method": false}, "notes_on_the_results": {"notes": ["The forces are those of the antiferromagnetic state that was calculated, at 0 K. Its spins or orbitals then have less symmetry than the crystal, so the fit averages the force constants over their domains, and misses the harmonic forces by 3.5%. Heat that the spins carry is left out, and so is their scattering of phonons. That scattering would lower the lattice's part, above all where the spins are disordered. In our test at 300 K, MnF₂, MnO and MnTe, and NiO and Fe₂O₃ with a U, came out at 0.7 to 1.4 times their measured conductivities, but Cr₂O₃ at 3.4 times.", "The conductivity would be 8% higher without four-phonon scattering, and unchanged in the relaxation-time approximation.", "Our own correction for the longest sound waves, which phono3py's mesh samples poorly, gives 14% of the conductivity.", "The grains' walls are taken to scatter every phonon. The conductivity in grains includes 0.64 W/(m K) of tunnelling, which was calculated again with the walls' scattering added to the modes' widths. The values by axis within one grain include tunnelling.", "Tunnelling isn't calculated again for the mean values without four-phonon scattering and with one isotope of each element, but is held at 0.63 W/(m K).", "By the fitted force constants, the lowest optical mode at Γ is 102 cm⁻¹, moving the atoms mostly perpendicular to c, with 85% of its kinetic energy on Bi (57% on Bi2 and 27% on Bi1); and the lowest mode of the waves that double the cell, at q = (1/2, 0, 1/2), is 60 cm⁻¹, with 70% of its kinetic energy on Bi (37% on Bi2 and 33% on Bi1) and 17% on O (13% on O2). A mode can be low because its atoms are heavy, so these shares needn't show which atom is held most loosely.", "At 600 K its phonons are strongly damped. Heat then also shifts their frequencies, which is left out, and can change the value by a third or more.", "A separate calculation of its harmonic spectrum, by frozen waves, found no imaginary mode at its own wavevectors.", "The remaining notes are on the crystal's structure and ground state.", "The magnetic order is undecided, since the states that were compared may fill their orbitals differently."]}, "run_times": {"this_property": ["Drawing of randomly displaced supercells: 2 s on 4 vCPUs (AMD EPYC).", "r²SCAN+U single point, 74 runs (spin-polarised): from 70 s (60 atoms, 3×3×3 k-mesh) to 7.4 min (100 atoms, 48 k-points) on 16 vCPUs (AMD EPYC), summing to 3.5 h.", "PBEsol+U single point, 4 runs (20 atoms, spin-polarised): from 13 s (24 k-points, light settings) to 30 s (32 k-points) on 4 vCPUs (AMD EPYC), summing to 83 s.", "PBEsol+U single point, 2 runs (20 atoms, spin-polarised): 32 s (192 k-points) and 37 s (168 k-points) on 16 vCPUs (AMD EPYC).", "PBEsol+U search for the lowest filling of the orbitals, 2 runs (20 atoms, 12 k-points, spin-polarised, light settings): 17 to 20 s each on 4 vCPUs (AMD EPYC).", "PBEsol+U relaxation (20 atoms, 90 k-points, spin-polarised, 7 steps): 54 s on 16 vCPUs (AMD EPYC).", "PBEsol+U single point with band energies, 2 runs (20 atoms, 168 k-points, spin-polarised): 47 s (bands at 74 k-points) and 78 s (bands at 286 k-points) on 16 vCPUs (AMD EPYC).", "PBEsol+U DFPT permittivity and Born charges with their ground state (20 atoms, 168 k-points, further k-points of its own for the field's response, spin-polarised): 9.5 min on 16 vCPUs (AMD EPYC).", "phono3py and FourPhonon, phonon Boltzmann transport with three-phonon scattering and randomly sampled four-phonon processes, after a fit of force constants to given forces (10 atoms, 729 three-phonon q-points): 4.1 min on 16 vCPUs (AMD EPYC).", "Together these used 61 vCPU-hours."]}}